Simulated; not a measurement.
{"formula": "MgO", "space_group": "Fm-3m", "property": "a dopant's or impurity's charge states, levels and formation energy", "of": {"defect": "Br on O's site"}, "series": ["Guests on O's site in MgO (Fm-3m)", "Br on O's site in different crystals"], "results": {"r²SCAN": {"method": {"name": "r²SCAN supercell at one k-point, searched from several starting structures in PBEsol, corrected for its size, and set against HSE06's band edges, with the energies of the states that are stable or nearly so from a larger supercell of 160 atoms", "program": "VASP 6.6.1 for the supercells and the alignment of the band edges, and our DFT code for the host's permittivities, gap in HSE06 and competing phases, with our own scripts for the search, the relaxations and the size correction", "known_error": "As it's run here, 16 levels of single donors were 0.12 eV from measured ones on average, or 39% of their mean depth. It gave no value for 4 more, which may be the harder ones. The tests of the method as it's run here weren't blind: the calculation, and our rules for which values count, were refined after results on those cases had been seen, though nothing was fitted to them. With earlier builds and no larger supercell, a blind test missed our pass mark on 20 donors, whose depths were 0.15 eV from measured ones on average (75% of the mean depth). Formation energies were checked only for 8 interstitial 3d metals in Si, and were 0.43 eV (16%) from measured ones on average, and mostly too low.", "formation_energies": "They are VASP's, all lowered by 0.10 eV, which is our DFT code's difference from it on single points at a charge of +1, each with its own elements. That is because VASP's PAW files here are lighter."}, "values": {"host_band_gap_in_HSE06_eV": 6.54, "stable_charges": [1, 0], "further_charges_may_be_stable": true, "transition_levels": [{"charges": "+1/0", "rests_on": "a hydrogen-like model with r²SCAN's band mass", "above_valence_band_eV": 6.49, "below_conduction_band_eV": 0.05, "kind": "shallow donor"}], "formation_energy_with_fermi_level_at_valence_band_top_eV": {"+1": 0.4, "0": 6.89}, "formation_energy_with_fermi_level_in_mid_gap_eV": 3.67, "growth_for_these_energies": {"favours_the_defect": "most", "chemical_potentials_from_elements_at_0_K_eV": {"Br": -2.57, "O": -5.95}, "in_equilibrium_with": ["elemental Mg", "solid MgBr₂ from the Materials Project"]}}, "bader_charges": {"method": "Bader's partition of r²SCAN's density in our DFT code, on VASP's structures and spins, in units of e. They are usually much smaller than formal charges.", "by_the_cell's_charge": {"+1": {"guest": -0.92, "atom_that_it_replaces": -1.74, "nearest_neighbours": [{"element": "Mg", "count": 6, "mean_charge": 1.73, "in_the_perfect_crystal": 1.74}]}}}, "second_code": {"method": "Our DFT code repeated the stable states in r²SCAN as single points on VASP's structures and spins, with its own PAW files and its own energies of the elements. It then searched each for a lower electronic state, with the spin free and the atoms held. The structures, the band edges, any change in a larger supercell and any hydrogen-like estimate are taken from the first calculation, so those aren't checked.", "formation_energy_from_the_elements_in_mid_gap": {"VASP_eV": 7.15, "dft_eV": 7.04, "difference_as_percent": -1.5}, "search_by_charge": {"+1": "It found no state more than 0.05 eV lower."}}}, "HSE06": {"method": {"name": "HSE06 supercell at one k-point, with the atoms relaxed from where r²SCAN left them after a search in PBEsol, and corrected for its size, with r²SCAN's changes of energy in a larger supercell of 160 atoms", "program": "Our DFT code, after the semilocal runs in VASP 6.6.1, with our own scripts for the search, the relaxations and the size correction", "known_error": "As it's run here, 19 levels of single donors were 0.10 eV from measured ones on average, or 32% of their mean depth. It gave no value for 1 more, which may be the harder ones. The tests of the method as it's run here weren't blind: the calculation, and our rules for which values count, were refined after results on those cases had been seen, though nothing was fitted to them. With an earlier build of VASP, no larger supercell and the atoms held, a blind test missed our pass mark on 20 donors, whose depths were 0.13 eV from measured ones on average (59% of the mean depth)."}, "values": {"host_band_gap_eV": 6.54, "stable_charges": [1, 0], "further_charges_may_be_stable": true, "transition_levels": [{"charges": "+1/0", "rests_on": "a hydrogen-like model with r²SCAN's band mass", "above_valence_band_eV": 6.49, "below_conduction_band_eV": 0.05, "kind": "shallow donor"}]}}, "DD-RSH-CAM": {"method": {"name": "DD-RSH-CAM supercell at one k-point, with the atoms relaxed from where r²SCAN left them after a search in PBEsol, and corrected for its size, with r²SCAN's changes of energy in a larger supercell of 160 atoms", "program": "Our DFT code, after the semilocal runs in VASP 6.6.1, with our own scripts for the search, the relaxations and the size correction", "known_error": "As it's run here, 20 levels of single donors were 0.15 eV from measured ones on average, or 50% of their mean depth, and mostly too deep. The tests of the method as it's run here weren't blind: the calculation, and our rules for which values count, were refined after results on those cases had been seen, though nothing was fitted to them. With an earlier build of VASP, no larger supercell and the atoms held, a blind test missed our pass mark on 17 donors, whose depths were 0.19 eV from measured ones on average (79% of the mean depth)."}, "values": {"host_band_gap_eV": 8.53, "stable_charges": [1, 0], "further_charges_may_be_stable": true, "transition_levels": [{"charges": "+1/0", "rests_on": "a hydrogen-like model with r²SCAN's band mass", "above_valence_band_eV": 8.47, "below_conduction_band_eV": 0.05, "kind": "shallow donor"}]}}}, "agreement": "The functionals r²SCAN, HSE06 and DD-RSH-CAM agree that this defect can turn positive (a donor level), and that it is stable at a charge of +1 and 0. A level counts here however deep it is, and needn't dope the crystal. Further charges may be stable in each. The one level that can be compared is (+1/0): r²SCAN, HSE06 and DD-RSH-CAM make it shallow by the same hydrogen-like model, and differ by under 1% of the gap. These results aren't independent: the hybrids start from r²SCAN's structures and spins, or from each other's, and try no other charge, and r²SCAN takes HSE06's band edges.", "formation_energy_from_the_elements_in_mid_gap": {"about": "The guest comes from its element at 0 K, and any atom that it replaces returns to its own, so no compound limits their chemical potentials. The Fermi level is in the middle of HSE06's gap, and each method has its own lowest charge there. The elements have r²SCAN's structures and magnetic orders in each method, but for weak moments and moves worth under 0.05 eV, and any change that r²SCAN found in a larger supercell is added in each. Unless it's noted otherwise, the r²SCAN and rev-vdW-DF2 values are VASP's, shifted by our DFT code's difference from it on single points in r²SCAN. The HSE06 value comes from the same code and supercells as its levels, with no dispersion forces. The rev-vdW-DF2 value comes from single points in VASP on r²SCAN's structures and spins, at each charge within 0.5 eV of the lowest in r²SCAN. HSE06's and rev-vdW-DF2's formation energies haven't been checked against measurements.", "r²SCAN": {"program": "VASP, shifted towards our DFT code", "charge": 1, "energy_eV": 7.04}, "HSE06": {"program": "our DFT code", "charge": 1, "energy_eV": 6.83, "by_charge_with_fermi_level_at_valence_band_top_eV": {"+1": 3.56}}, "rev-vdW-DF2": {"program": "VASP, shifted towards our DFT code", "charge": 1, "energy_eV": 7.19}, "agreement": {"on_the_sign": "they agree", "spread_eV": 0.36, "spread_as_percent_of_the_mean_size": 5}}, "explaining_quantities": {"about": "These are for the first supercell, and the charges that came out stable, except those whose energy is only an estimate. Each functional relaxes from the last one's structure, and stops once it's predicted to gain under 8 meV more (16 in r²SCAN, after its first step), so distances may be a few hundredths of an Å off its own minimum, or still the last one's. One k-point can split bonds that should be equal, by as much as 6% for a soft centre in a narrow gap, and so a splitting of that size doesn't show a real distortion. A guest's move off its site may be false too. Orbitals are Kohn–Sham ones at the supercell's one k-point, which misses the band edges, and count from that functional's own valence-band top with no correction for the cell's charge, so they aren't transition levels. The nearest atoms needn't all be bonded.", "host_band_edges_on_r²SCAN's_structure_with_the_mean_potentials_aligned": {"r²SCAN": {"valence_band_top_eV": 0.0, "conduction_band_bottom_eV": 5.66}, "HSE06": {"valence_band_top_eV": -0.84, "conduction_band_bottom_eV": 5.7}}, "host_static_permittivity_in_r²SCAN_principal_values": [9.8, 9.8, 9.8], "r²SCAN": {"moments_and_shares": "within VASP's atomic spheres", "nearest_atoms_of_the_replaced_atom_Å": {"Mg": [2.1, 2.1, 2.1, 2.1, 2.1, 2.1]}, "by_charge": {"+1": {"no_atom_moved_in_this_functional": true, "nearest_atoms_Å": {"Mg": [2.36, 2.36, 2.36, 2.36, 2.36, 2.36]}, "guest_off_its_site_Å": 0.0, "largest_move_of_a_host_atom_Å": 0.26, "the_cell's_moment_μB": 0, "highest_filled_orbital": {"eV": -0.16, "percent_on_the_guest": 3}, "lowest_empty_orbital": {"eV": 6.37, "percent_on_the_guest": 1}}}}, "HSE06": {"moments_and_shares": "Hirshfeld's and Voronoi's, in our DFT code", "nearest_atoms_of_the_replaced_atom_Å": {"Mg": [2.1, 2.1, 2.1, 2.1, 2.1, 2.1]}, "by_charge": {"+1": {"no_atom_moved_in_this_functional": true, "nearest_atoms_Å": {"Mg": [2.36, 2.36, 2.36, 2.36, 2.36, 2.36]}, "guest_off_its_site_Å": 0.0, "largest_move_of_a_host_atom_Å": 0.26, "the_cell's_moment_μB": 0, "highest_filled_orbital": {"eV": -0.15, "percent_on_the_guest": 4}, "lowest_empty_orbital": {"eV": 7.27, "percent_on_the_guest": 1}}}}, "DD-RSH-CAM": {"moments_and_shares": "Hirshfeld's and Voronoi's, in our DFT code", "nearest_atoms_of_the_replaced_atom_Å": {"Mg": [2.1, 2.1, 2.1, 2.1, 2.1, 2.1]}, "by_charge": {"+1": {"nearest_atoms_Å": {"Mg": [2.37, 2.37, 2.37, 2.37, 2.38, 2.38]}, "guest_off_its_site_Å": 0.0, "largest_move_of_a_host_atom_Å": 0.28, "the_cell's_moment_μB": 0, "highest_filled_orbital": {"eV": -0.11, "percent_on_the_guest": 6}, "lowest_empty_orbital": {"eV": 9.34, "percent_on_the_guest": 1}}}}}, "structure": {"host": {"relaxed_in": "r²SCAN", "relaxed_by": "our DFT code", "cell": {"a": 4.204}, "sites": [["Mg", "4a", 0, 0, 0], ["O", "4b", 0.5, 0.5, 0.5]], "starting_structure": "a measured one from the Crystallography Open Database"}, "defect_in_r²SCAN": {"supercell_vectors_Å": [[-6.306, 4.204, 6.306], [-6.306, -6.306, 4.204], [6.306, 4.204, 6.306]], "the_16_nearest_atoms_from_the_guest_by_charge_Å": {"+1": [["Mg", 0.0, 0.01, 2.36], ["Mg", 0.0, -0.01, -2.36], ["Mg", 0.0, 2.36, -0.01], ["Mg", 0.0, -2.36, 0.0], ["Mg", -2.36, 0.0, 0.0], ["Mg", 2.36, 0.0, 0.0], ["O", 0.0, 2.12, 2.11], ["O", 0.0, 2.11, -2.12], ["O", 0.0, -2.12, -2.11], ["O", 0.0, -2.11, 2.12], ["O", 2.12, 2.12, 0.0], ["O", 2.12, -2.12, 0.0], ["O", -2.12, 0.0, -2.12], ["O", 2.12, 0.0, 2.12], ["O", -2.12, -2.12, 0.0], ["O", -2.12, 0.0, 2.12]]}}}, "notes": {"on all the methods": ["Charges from +1 to −1 were calculated, in a supercell of 78 atoms whose images lie 9.9 Å apart. There, at one mean-value k-point, away from Γ, VASP relaxed 13 defect structures with PBEsol, and then, with r²SCAN, the best at each charge that the defect held. A relaxation stops, often at its first step in the second functional, once it is predicted to gain under 4 meV more in the first or 8 meV in the second (16 after its first step), and that gain is counted. One that runs out of steps may have up to 50 meV left. The size correction (after Kumagai and Oba) uses a static permittivity of 9.8. Of the structures in PBEsol, 4 began from random distortions, at a charge of +1. Where PBEsol left other forms near the best there, the lowest few were relaxed in r²SCAN too. That stage found no clearly lower state that is counted.", "At a charge of −1 the extra electrons spread widely from each of the search's usual starting structures that settled in PBEsol, whose conduction band lies too low. So three distorted starting structures were relaxed again at a k-point where that band lies 1.20 eV higher. None gave a settled structure with those electrons localised in the gap. A DX centre isn't ruled out.", "Only the nearest neighbours are listed, so longer bonds may be left out.", "Every value leaves out spin–orbit coupling, which in r²SCAN hardly changes the host's gap.", "The host was relaxed with its symmetry kept. On a coarser k-mesh that both codes took, VASP's gap with the supercell's PAW files differs from our DFT code's in HSE06 by −0.033 eV (−0.5%), and in DD-RSH-CAM by −0.105 eV (−1.2%). The conduction-band bottom is set by our DFT code's gap, so depths below it from VASP's cells would change by as much against VASP's own.", "DD-RSH-CAM's share of exact exchange comes from the electronic permittivity in r²SCAN, and wasn't made self-consistent. Fitted to the screening in the random-phase approximation on r²SCAN's bands, its inverse range is 1.47 Å⁻¹.", "The search can still miss a lower structure. In 91 settled defects of a random sample, twelve further random starting structures at each charge that they held lowered the least energy at some Fermi level by over 0.1 eV in 11, in r²SCAN's first supercell. The median of those falls was 0.4 eV (17% of the gap), and the largest 1.9 eV. Counting unstable charges too, 27 of 424 states fell by over 0.1 eV. This record's values include no such further random structures.", "To scale any error here, 0.1 eV is 1.5% of this crystal's gap in HSE06. The tests and other runs of ours that the methods' notes cite mostly used earlier builds of the programs."], "on r²SCAN": ["Aligned by the mean electrostatic potential, HSE06's valence-band top lies 0.84 eV below r²SCAN's, and its conduction-band bottom 0.04 eV above r²SCAN's, whose gap is 5.66 eV with the supercell's settings. Unless it is said below, a deep level stays put while those edges move, so its depth changes by that edge's shift.", "With r²SCAN, VASP also relaxed the states that are stable or nearly so in a larger supercell, of 160 atoms whose images lie 12.6 Å apart, and corrected them likewise. That changed their energies by −0.06 eV at +1. The results include those changes, while the structures are the first cell's. Any other charge takes the change of the nearest one that was repeated. Counting from the valence-band top, the first cell alone gave (+1/0) shallow, about 0.052 eV from the conduction-band bottom by a hydrogen-like model.", "The level (+1/0) is shallow: no deeper state of its electron was found by a search that began in PBEsol, and a hydrogen-like model with a calculated band mass of 0.37 free-electron masses binds it by roughly 0.052 eV.", "At a charge of +1, it has 6 Mg at 2.36 Å, where O had 6 Mg at 2.10 Å.", "Br₂ and O₂ are taken as no richer than at 1000 K and 1 bar, and all else is at 0 K.", "The supercell's shape and volume were held, and the strain around this Br reaches its images, so the formation energies may be too high or too low.", "HSE06 often makes so wide a gap too narrow, by a few tenths of an eV or, in the widest, by over 2 eV, so levels may lie further from one edge or both than is given, and one just inside the true gap may be missed. The edges' error also passes into the formation energies of charged states, and of those with a shallow or localised carrier.", "The chemical potentials rest on energies at 0 K in r²SCAN, by our DFT code, of the elements, the host and any competing phases, each relaxed within its symmetry and searched for lower magnetic states in small cells. Those phases were picked from lists of known and predicted crystals by earlier calculations and learned potentials' estimates, so one may have been missed. Unmeasured cells that seem to be only the host with a little of the guest weren't counted."], "on HSE06": ["Our DFT code then relaxed the perfect cell and two of the defect's structures in HSE06, on the same lattice. The perfect cell's atoms hardly moved. The valence-band top is the perfect cell's highest level, moved by HSE06's step from its k-point to the true top, and the gap of 6.5 eV is HSE06's by our DFT code.", "At each structure's end our DFT code searched for a lower electronic state, with the net spin free. The atoms were held in that search, so it can miss a state that is lower only once they have moved. For the states that count it found none more than 0.03 eV lower.", "With r²SCAN, VASP also relaxed the states that are stable or nearly so in a larger supercell, of 160 atoms whose images lie 12.6 Å apart, and corrected them likewise. That changed their energies by −0.06 eV at +1. HSE06 wasn't run in that cell, and its energies at those charges are given the same changes. Any other charge takes the change of the nearest one that was repeated.", "As the Fermi level rises through the gap, the defect's charge goes from +1 to 0. (+1/0) is shallow: no deeper state of its electron was found, and a hydrogen-like model with a calculated band mass of 0.37 free-electron masses binds it by roughly 0.052 eV. No negative state was found to be stable in the gap.", "Counting from the valence-band top, the study from r²SCAN's energies, in the same gap, has (+1/0) shallow, about 0.052 eV from the conduction-band bottom by a hydrogen-like model.", "At a charge of +1, it has 6 Mg at 2.36 Å, where O had 6 Mg at 2.10 Å.", "In HSE06 some of the charge is in a band at a charge of 0, so that state is left out.", "The defect's own relaxation in HSE06 gained 0.00 eV at +1.", "These further numbers aren't settled. A state at a charge of 0 isn't counted, since some of the charge is in a band. If it is counted, then by HSE06's own states, at +1 and 0, (+1/0) lies 0.40 eV inside the conduction band. The energy of so spread an electron depends on the cell. At its one k-point, the perfect crystal's lowest empty level lies 0.71 eV above the conduction-band bottom, and the electron gains up to 0.18 eV by exchange with itself.", "A shallow level's depth isn't the hybrid's own, since the model takes the mass and permittivity that the study in r²SCAN used. HSE06 often makes so wide a gap too narrow, by a few tenths of an eV or, in the widest, by over 2 eV, so levels may lie further from one edge or both than is given, and one just inside the true gap may be missed."], "on DD-RSH-CAM": ["Our DFT code then relaxed the perfect cell and two of the defect's structures in DD-RSH-CAM, on the same lattice. The perfect cell's atoms hardly moved. The valence-band top is the perfect cell's highest level, moved by DD-RSH-CAM's step from its k-point to the true top, and the gap of 8.5 eV is DD-RSH-CAM's by our DFT code. DD-RSH-CAM's share of exact exchange falls from 100% at short range to 33% at long range, which is the inverse of the crystal's electronic permittivity, and is half way between at 0.3 Å.", "At each structure's end our DFT code searched for a lower electronic state, with the net spin free. The atoms were held in that search, so it can miss a state that is lower only once they have moved. For the states that count it found none more than 0.03 eV lower.", "With r²SCAN, VASP also relaxed the states that are stable or nearly so in a larger supercell, of 160 atoms whose images lie 12.6 Å apart, and corrected them likewise. That changed their energies by −0.06 eV at +1. DD-RSH-CAM wasn't run in that cell, and its energies at those charges are given the same changes. Any other charge takes the change of the nearest one that was repeated.", "As the Fermi level rises through the gap, the defect's charge goes from +1 to 0. (+1/0) is shallow: no deeper state of its electron was found, and a hydrogen-like model with a calculated band mass of 0.37 free-electron masses binds it by roughly 0.052 eV. No negative state was found to be stable in the gap.", "Counting from the valence-band top, the study from r²SCAN's energies, in HSE06's gap of 6.5 eV, has (+1/0) shallow, about 0.052 eV from the conduction-band bottom by a hydrogen-like model.", "At a charge of +1, it has 6 Mg at 2.37 Å, where O had 6 Mg at 2.10 Å.", "In DD-RSH-CAM some of the charge is in a band at a charge of 0, so that state is left out.", "The defect's own relaxation in DD-RSH-CAM gained 0.01 eV at +1.", "These further numbers aren't settled. A state at a charge of 0 isn't counted, since some of the charge is in a band. If it is counted, then by DD-RSH-CAM's own states, at +1 and 0, (+1/0) lies 0.03 eV below the conduction-band bottom. The energy of so spread an electron depends on the cell. At its one k-point, the perfect crystal's lowest empty level lies 0.76 eV above the conduction-band bottom, and the electron gains up to 0.66 eV by exchange with itself.", "A shallow level's depth isn't the hybrid's own, since the model takes the mass and permittivity that the study in r²SCAN used. In our tests on oxides of Zn, Cd or main-group metals, DD-RSH-CAM's gap was usually wider than the measured one, in nine of them by 0.7 eV on average. So this gap may be too wide, and levels may lie nearer one edge or both than is given."]}, "run_times": ["HSE06 single point, with a search for lower states, in our DFT code (78 atoms): 170 s on 8 vCPUs (AMD EPYC).", "HSE06 relaxation, with a search for lower states, in our DFT code (78 atoms): 87 s on 8 vCPUs (AMD EPYC).", "HSE06 band edges of the host in our DFT code (2 atoms): 5 s on 16 vCPUs (AMD EPYC).", "HSE06 relaxation, with a search for lower states, in our DFT code, 2 runs (78 atoms): 11 to 15 s each on one H200.", "DD-RSH-CAM single point, with a search for lower states, in our DFT code (78 atoms): 275 s on 8 vCPUs (AMD EPYC).", "DD-RSH-CAM relaxation, with a search for lower states, in our DFT code (78 atoms): 150 s on 8 vCPUs (AMD EPYC).", "DD-RSH-CAM band edges of the host in our DFT code (2 atoms): 6 s on 16 vCPUs (AMD EPYC).", "DD-RSH-CAM relaxation, with a search for lower states, in our DFT code, 2 runs (78 atoms): 18 to 25 s each on one H200.", "HSE06 single point of a reference in our DFT code, 2 runs (2 to 4 atoms): 10 to 15 s each on 8 vCPUs (AMD EPYC).", "r²SCAN single point, with a search for lower states, in our DFT code, 2 runs (78 atoms): 38 to 41 s each on 8 vCPUs (AMD EPYC).", "r²SCAN single point of a reference in our DFT code, 2 runs (2 to 4 atoms): 4 to 9 s each on 8 vCPUs (AMD EPYC, Intel Xeon)."]}